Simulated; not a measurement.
{"formula": "BeSnAsP", "space_group": "I2_12_12_1", "property": "electronic permittivity and Born charges", "method": {"name": "HSE06 perturbation theory, with the ions held, on the structure from r²SCAN", "program": "dft", "known_error": "In our tests of HSE06 on 19 crystals without moments, the electronic permittivity was typically 2% from the measured one, and at worst 35% too low."}, "notes": ["Those differ slightly, which adds to the error of any difference between the runs, and can by itself fail a check.", "The indices and the reflectance, at normal incidence, hold well below the gap and above the vibrations, and the polarisability is by Clausius and Mossotti's relation. A single permittivity is a mean over directions, and the single index and the reflectance follow from the mean electronic permittivity. The principal indices are listed lowest first, and the birefringence is their spread.", "Tensors have x along a and y in the plane of a and b, and a Born tensor is that of the atom at its site's listed position, with a row for each direction of the field.", "The structure's stability wasn't tested in HSE06.", "The values leave out spin–orbit coupling."], "caution": "Some of these results are doubtful; see the notes after them.", "values": {"electronic_permittivity": 10.2, "refractive_index": 3.19, "principal_refractive_indices": [3.126, 3.219, 3.225], "birefringence": 0.099, "reflectance_below_the_gap": 0.273, "electronic_polarisability_Å3_per_formula_unit": 15.1, "electronic_permittivity_tensor": [[10.4, 0, 0], [0, 10.4, 0], [0, 0, 9.77]], "born_charges_e": [{"site": "Be", "mean": 1.17, "tensor": [[1.12, -0.43, 0], [0.39, 1.08, 0], [0, 0, 1.32]]}, {"site": "Sn", "mean": 2.36, "tensor": [[2.29, 0.44, 0], [-0.57, 2.32, 0], [0, 0, 2.47]]}, {"site": "As", "mean": -1.6, "tensor": [[-1.62, 0, 0.21], [0, -1.36, 0], [0.46, 0, -1.81]]}, {"site": "P", "mean": -1.93, "tensor": [[-1.79, 0, 0], [0, -2.04, 0.28], [0, 0.32, -1.98]]}]}, "structure": {"cell": {"a": 5.509, "b": 5.508, "c": 11.087}, "sites": [["Be", "4c", 0, 0.25, 0.1321], ["Sn", "4c", 0, 0.25, 0.6268], ["As", "4b", 0.25, 0.443, 0], ["P", "4a", 0.2026, 0, 0.25]], "relaxed_in": "r²SCAN", "starting_structure": "a calculated one from the Open Quantum Materials Database"}, "ground_state": {"method": "r²SCAN", "program": "dft", "energy_above_hull_meV_per_atom": 8, "magnetic_order": "none"}, "notes_on_the_results": {"notes": ["The field's k-mesh was a little too coarse. So HSE06's response is corrected by two thirds of the change that r²SCAN shows from that mesh to a converged one, since HSE06's electronic permittivity changed by about that share in our tests. Uncorrected, the mean electronic permittivity is 10.11.", "Where the gap without exact exchange is narrow or closed, as it is here, HSE06's electronic permittivity can be far off.", "The remaining notes are on the crystal's structure and ground state.", "At its size, the gap in r²SCAN is typically 20 to 40% too narrow, by our tests, and can be under half the real one."]}, "run_times": {"this_property": ["HSE06 single point (8 atoms, 48 k-points): 19 s on 16 vCPUs (AMD EPYC).", "HSE06 DFPT permittivity and Born charges with their ground state (8 atoms, 48 k-points): 9.4 min on 16 vCPUs (AMD EPYC).", "HSE06 DFPT permittivity and Born charges with their ground state (8 atoms, 245 k-points): 94 min on 32 vCPUs (AMD EPYC).", "r²SCAN DFPT permittivity and Born charges with their ground state (8 atoms, 48 k-points): 2.1 min on 4 vCPUs (AMD EPYC).", "r²SCAN DFPT permittivity and Born charges with their ground state (8 atoms, 245 k-points): 2.5 min on 16 vCPUs (AMD EPYC).", "r²SCAN DFPT permittivity and Born charges with their ground state (8 atoms, 128 k-points, 432-point k-mesh for the density and further k-points of its own for the field's response): 2.7 min on 16 vCPUs (AMD EPYC).", "Together these used 54 vCPU-hours."]}}